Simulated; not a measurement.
{"formula": "BaGd2O4", "space_group": "Pnma", "property": "surface energy and band edges", "of": {"face": "(1 0 1)", "termination": "Gd, with BaO at 0.53 Å beneath it as cut"}, "method": {"name": "r²SCAN on a slab", "program": "dft"}, "notes": ["Those differ slightly, which adds to the error of any difference between the runs, and can by itself fail a check.", "The cut breaks 14.1 Gd–O (2.32 to 2.40 Å) and 10.6 Ba–O (2.91 to 2.92 Å) bonds per nm², for the two new faces together.", "The remaining notes are on the crystal's structure and ground state.", "The gap in r²SCAN is typically 20 to 30% too narrow, by our tests.", "r²SCAN can choose the wrong magnetic order, or give one to a crystal that really has none."], "caution": "Some of these results are doubtful; see the notes after them.", "structure": {"cell": {"a": 10.499, "b": 3.514, "c": 12.26}, "sites": [["Ba", "4c", 0.2475, 0.25, 0.1484], ["Gd", "4c", 0.0759, 0.25, 0.3887], ["Gd", "4c", 0.0773, 0.25, 0.8898], ["O", "4c", 0.071, 0.25, 0.575], ["O", "4c", 0.2897, 0.25, 0.836], ["O", "4c", 0.3817, 0.25, 0.5187], ["O", "4c", 0.4826, 0.25, 0.2829]], "relaxed_in": "r²SCAN", "starting_structure": "a calculated one from the Materials Project", "slab": {"atoms": 56, "thickness_A": 15.9, "surface_cell": {"a": 3.51, "b": 16.14, "gamma": 90.0}}}, "values": {"surface_energy_J_per_m2": null, "ionisation_energy_eV": null, "electron_affinity_eV": null}, "ground_state": {"method": "r²SCAN", "program": "dft", "energy_above_hull_meV_per_atom": 0, "magnetic_order": "antiferromagnetic"}, "notes_on_the_results": {"notes": ["More than 3.5 Å below the face, neighbouring atoms move 0.9 Å against each other as the slab relaxes, so it may no longer be a piece of this crystal. So its figures are unreliable, and none is given as a value.", "The slab is bare and stoichiometric. A learned potential (PET-OMat, with Tb for Gd) chose its cut and starting positions, from which r²SCAN relaxed it.", "The remaining notes are on the crystal's structure and ground state.", "An estimate puts this formula's other structure higher. It rests on a stored DFT result in the DFT code's r²SCAN."], "on_the_method": {"known_error": "None applies, since it gives no value."}}, "run_times": {"this_property": ["The learned potential PET-OMat, first guess at the structure, which DFT may not use (28 atoms): 7 s on 4 vCPUs (Intel Xeon).", "The learned potential PET-OMat, screening and relaxations of candidate slabs, 4 runs: from 55 s (at most 96 atoms, 1 face) to 6.5 min (at most 200 atoms, 7 faces) on 16 vCPUs (AMD EPYC), summing to 12 min.", "r²SCAN relaxation in a fixed cell (28 atoms, 10 k-points, spin-polarised, cell with vacuum, 7 steps): 3.4 min on 4 vCPUs (Intel Xeon 6975P-C).", "r²SCAN relaxation in a fixed cell, 3 runs (spin-polarised, cell with vacuum): from 2.0 min (56 atoms, 10 k-points, 9 steps) to 6.1 min (112 atoms, 6 k-points, 8 steps) on 16 vCPUs (AMD EPYC), summing to 14 min.", "r²SCAN relaxation in a fixed cell (56 atoms, 6 k-points, spin-polarised, cell with vacuum, 7 steps): 8 s on one H100 GPU.", "r²SCAN single point, 8 runs (spin-polarised): from 23 s (28 atoms, 12 k-points, cell with vacuum) to 5.5 min (84 atoms, 12 k-points, cell with vacuum) on 16 vCPUs, summing to 18 min.", "r²SCAN single point, 2 runs (spin-polarised): 4 s (28 atoms, 24 k-points) and 5 s (56 atoms, 6 k-points, cell with vacuum) on one H100 GPU.", "r²SCAN single point, 2 runs (28 atoms, spin-polarised): 49 s (8 k-points, cell with vacuum) and 52 s (48 k-points) on 4 vCPUs (AMD EPYC).", "r²SCAN single point (84 atoms, 64 k-points, spin-polarised, cell with vacuum): 7.9 min on 32 vCPUs (AMD EPYC).", "r²SCAN single point with band energies, 2 runs (spin-polarised, cell with vacuum): 2.4 min (56 atoms, 12 k-points, bands at 23 k-points) and 9.4 min (112 atoms, 6 k-points, bands at 17 k-points) on 16 vCPUs (AMD EPYC).", "r²SCAN single point with band energies, 2 runs (28 atoms, bands at 1 k-point, spin-polarised): 51 s (12 k-points) and 71 s (24 k-points) on 4 vCPUs (AMD EPYC).", "HSE06 single point (28 atoms, 12 k-points, spin-polarised): 48 s on 16 vCPUs (AMD EPYC).", "HSE06 single point (28 atoms, 8 k-points, spin-polarised, cell with vacuum): 29 min on 16 vCPUs (AMD EPYC).", "HSE06 single point (56 atoms, 2 k-points, spin-polarised, cell with vacuum): 20 min on 32 vCPUs (AMD EPYC).", "Together these used 38 vCPU-hours and 17 s of an H100.", "These runs were for 4 cuts of its faces together."]}}